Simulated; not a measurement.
{"formula": "SrCrTeO6", "space_group": "P-31c", "property": "electronic permittivity and Born charges", "method": {"name": "HSE06 perturbation theory, with the ions held, on the structure from r²SCAN, in its magnetic order and averaged over that order's domains", "program": "dft", "known_error": "In our tests of HSE06 on 15 magnetic insulators, beside four in which it gave no value or didn't finish, the electronic permittivity was typically 6% from the measured one, and no crystal's mean error was much over 10%, except in two compounds of Eu, whose values were 20 and 51% too high."}, "notes": ["The indices and the reflectance, at normal incidence, hold well below the gap and above the vibrations, and the polarisability is by Clausius and Mossotti's relation. A single permittivity is a mean over directions, and the single index and the reflectance follow from the mean electronic permittivity. The principal indices are listed lowest first, and the birefringence is their spread.", "Tensors have x along a and y in the plane of a and b, and a Born tensor is that of the atom at its site's listed position, with a row for each direction of the field.", "The structure's stability wasn't tested in HSE06.", "The values leave out spin–orbit coupling.", "The remaining notes are on the crystal's structure and ground state.", "r²SCAN can choose the wrong magnetic order, or give one to a crystal that really has none."], "caution": "Some of these results are doubtful; see the notes after them.", "structure": {"cell": {"a": 5.118, "c": 10.789}, "sites": [["Sr", "2b", 0, 0, 0], ["Cr", "2c", "1/3", "2/3", 0.25], ["Te", "2d", "2/3", "1/3", 0.25], ["O", "12i", -0.0021, 0.3826, 0.6499]], "relaxed_in": "r²SCAN", "starting_structure": "a calculated one from the Alexandria database"}, "values": {"electronic_permittivity": 3.74, "refractive_index": 1.93, "principal_refractive_indices": [1.722, 2.033, 2.033], "birefringence": 0.31, "reflectance_below_the_gap": 0.101, "electronic_polarisability_Å3_per_formula_unit": 14.0, "electronic_permittivity_tensor": [[4.13, 0, 0], [0, 4.13, 0], [0, 0, 2.97]], "born_charges_e": [{"site": "Sr", "mean": 2.75, "tensor": [[2.45, 0.06, 0], [-0.06, 2.45, 0], [0, 0, 3.35]]}, {"site": "Cr", "mean": 4.03, "tensor": [[4.86, 0, 0], [0, 4.86, 0], [0, 0, 2.38]]}, {"site": "Te", "mean": 4.87, "tensor": [[6.04, 0, 0], [0, 6.04, 0], [0, 0, 2.54]]}, {"site": "O", "mean": -1.94, "tensor": [[-2.8, -0.53, 0.54], [-0.34, -1.65, -0.19], [0.39, -0.31, -1.38]]}]}, "ground_state": {"method": "r²SCAN", "program": "dft", "energy_above_hull_meV_per_atom": 13, "magnetic_order": "antiferromagnetic"}, "notes_on_the_results": {"notes": ["Where the gap without exact exchange is narrow or closed, as it is here, HSE06's electronic permittivity can be far off.", "The remaining notes are on the crystal's structure and ground state.", "In its magnetic order, a distortion strains the crystal by up to 1.8% and shifts atoms by up to 0.07 Å, which is averaged out in the structure that is given.", "Without a U, the gap in r²SCAN of a compound with moments on an open d shell can be several times too narrow."]}, "run_times": {"this_property": ["HSE06 single point (36 atoms, 20 k-points, spin-polarised): 76 s on 16 vCPUs (AMD EPYC).", "HSE06 DFPT permittivity and Born charges with their ground state (36 atoms, 20 k-points, further k-points of its own for the field's response, spin-polarised): 35 min on 32 vCPUs (Intel Xeon).", "Together these used 19 vCPU-hours."]}}